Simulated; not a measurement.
{"formula": "Ni3FeSe4", "space_group": "P-43m", "property": "electric field gradients and quadrupole couplings", "method": {"name": "r²SCAN", "program": "our DFT code", "known_error": "In our tests on 74 crystals, none a known magnet or with a U, 83 quadrupole couplings lay typically 10% from the measured ones, but small ones can be far off, and in four salts with nearly degenerate d orbitals Fe's Mössbauer splittings were mostly 1.6 to 3 times too large."}, "notes": ["The gradients are for atoms at rest. Vzz is the tensor's principal value of largest size. A coupling is the size of eQVzz/h, for the isotope's tabulated quadrupole moment Q (Stone, IAEA, INDC(NDS)-0833, 2021).", "The gradient at Ni is less sure than the known error says. In our repeats of gradients over 0.3 × 10²¹ V/m² that passed our other checks, our DFT code's and VASP's sizes differed by over a quarter at 17 of 48 sites of Ni and 12 of 44 of Ir, against 4% of all others.", "The gradients are those of the magnetic state, whose order, uneven filling of the orbitals or slight distortion can give a site a gradient or an asymmetry that the structure's symmetry forbids. Where it makes a site's atoms differ, the largest is given. An NQR line leaves out the hyperfine field of that order, which would split it.", "The remaining notes are on the crystal's structure and ground state.", "Without a U, r²SCAN can turn an insulating sulfide or selenide with moments into a metal, as r²SCAN did GaV₄S₈ in our tests, though most such metals had no gap in HSE06 either.", "r²SCAN can give a metal moments that are too large, or that the real one lacks, and can choose the wrong order."], "caution": "Some of these results are doubtful; see the notes after them.", "values": {"sites": {"Ni": {"Vzz_1e21_V_per_m2": -0.61, "asymmetry": 0.0, "Vzz_axis": "along ⟨100⟩", "isotope": "61Ni", "quadrupole_coupling_size_MHz": 2.39, "highest_NQR_line_MHz": 1.19}, "Fe": {"Vzz_1e21_V_per_m2": 0.0}, "Se": {"Vzz_1e21_V_per_m2": 2.46, "asymmetry": 0.0}}}, "structure": {"cell": {"a": 5.376}, "sites": [["Ni", "3c", 0, 0.5, 0.5], ["Fe", "1b", 0.5, 0.5, 0.5], ["Se", "4e", 0.2481, 0.2481, 0.2481]], "relaxed_in": "r²SCAN", "starting_structure": "a calculated one from the Open Quantum Materials Database"}, "ground_state": {"method": "r²SCAN", "program": "our DFT code", "energy_above_hull_meV_per_atom": 37, "magnetic_order": "ferrimagnetic"}, "notes_on_the_results": {"notes": ["At Ni, a coarser mesh of k-points changes the gradient by 6%.", "Among the atoms of Ni, Vzz lies along 3 different directions.", "By Löwdin's projections, Ni's d orbitals hold 8.79 electrons, and dxy + dx²−y² − (dxz + dyz)/2 − dz² is +0.04, with z along the axis of Vzz. These counts move charge from anions to cations, so they compare only between sites with like neighbours, and to about 0.03 electron. A positive imbalance makes Vzz more positive, but uneven p orbitals, which aren't counted, often outweigh it.", "At Se, a coarser mesh of k-points may change the gradient by up to a quarter, or by 0.04 × 10²¹ V/m² where it is small."]}, "run_times": {"this_property": ["Our DFT code, r²SCAN single point with electric field gradients (8 atoms, 2,916 k-points, spin-polarised): 74 s on 16 vCPUs (AMD EPYC).", "Our DFT code, r²SCAN single point with electric field gradients (8 atoms, 1,372 k-points, spin-polarised): 2.1 min on 4 vCPUs (AMD EPYC).", "Our DFT code, r²SCAN single point (8 atoms, 864 k-points, spin-polarised): 1.7 min on 4 vCPUs (AMD EPYC).", "Together these used 35 vCPU-minutes."]}}